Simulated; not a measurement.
{"formula": "CoAl2", "space_group": "Fddd", "property": "relaxed structure and formation energy", "method": {"name": "r²SCAN", "program": "dft", "known_error": "On alloys and other crystals with few anions or none in our tests, it missed measured formation enthalpies by 0.05 eV per atom and volumes by 1.5% on average. Its competing phases and elements may have used any of our builds. Put on one zero, their energies agreed within 0.13 meV per atom in nine of ten, but about one magnetic run in fifty ended in another state."}, "notes": ["A learned potential took the relaxation's first steps, and DFT finished it. No distortion of lower symmetry was looked for, except any that an order of spins or orbitals brings, so the crystal may be unstable against one.", "The hull is built from a list of measured and predicted phases of these elements, in the same method. Most of those were relaxed by a learned potential and then loosely by DFT, which in a few left the potential's cell as it was.", "In our tests the cohesive energies of 22 transition metals missed by 0.4 eV per atom on average, and a compound carries its elements' errors in proportion.", "The states at the Fermi level are averaged over about 0.1 eV.", "A label such as Al1 counts that element's sites, in the structure's order.", "The formation energy is relative to ferromagnetic fcc Co (lower in r²SCAN than its usual form) and fcc Al.", "r²SCAN puts the magnetic metals Cr, Fe and Co too low in energy beside many of their compounds, so one that has been made can seem unstable, most of all where that element is among its competing phases. In our tests, the formation energies of CoSb, Co₂P, Zr₂Co, HfCo₂, FeGe, FeSi and Cr₃Si lay about 0.1 to 0.2 eV per atom above measured ones, but those of Pt's alloys with Cr or Fe (CrPt₃, FePt, FePt₃ and Fe₃Pt) lay about as far below."], "caution": "Some of these results are doubtful; see the notes after them.", "structure": {"origin_choice": 2, "cell": {"a": 4.668, "b": 8.682, "c": 16.023}, "sites": [["Co", "16g", 0.125, 0.125, 0.2541], ["Al", "16f", 0.125, 0.2799, 0.125], ["Al", "16g", 0.125, 0.125, 0.5326]], "relaxed_in": "r²SCAN", "before_relaxation": {"source": "a guess, made by putting other elements into another crystal's structure, and relaxing or resizing it with learned potentials", "space_group": "Fddd", "origin_choice": 2, "cell": {"a": 4.645, "b": 8.74, "c": 15.963}, "sites": [["Co", "16g", 0.125, 0.125, 0.2546], ["Al", "16f", 0.125, 0.2779, 0.125], ["Al", "16g", 0.125, 0.125, 0.5311]]}}, "values": {"formation_energy_eV_per_atom": -0.342, "energy_above_hull_meV_per_atom": 95, "cohesive_energy_eV_per_atom": 4.31, "band_gap_eV": 0.0, "states_at_fermi_level_per_eV_per_atom": 0.5, "unenhanced_sommerfeld_coefficient_mJ_per_K2_per_mol_of_atoms": 1.19, "density_g_per_cm3": 4.62, "volume_Å3_per_atom": 13.53, "magnetic_order": "none", "dimensions_of_bonding": 3, "is_polar": false, "nearest_neighbours_Å": {"Co–Al": 2.41}, "neighbours": {"Co": "8 Al (4 at 2.41, 2 at 2.47 and 2 at 2.51 Å) and 2 Co at 2.47 Å", "Al1": "4 Co (2 at 2.41 and 2 at 2.47 Å) and 9 Al at 2.69 to 3.07 Å", "Al2": "4 Co (2 at 2.41 and 2 at 2.51 Å) and 9 Al at 2.68 to 3.07 Å"}, "lowest_mixture_of_other_formulas": [{"formula": "Co2Al5", "space_group": "P6_3/mmc", "share_of_atoms": 0.778, "formation_energy_eV_per_atom": -0.408, "structure_is_from": "the Materials Project"}, {"formula": "CoAl", "space_group": "Pm-3m", "share_of_atoms": 0.222, "formation_energy_eV_per_atom": -0.537, "structure_is_from": "the Materials Project"}], "energy_above_that_mixture_meV_per_atom": 95}, "notes_on_the_results": {"notes": ["Another structure of this formula, one from Alexandria in space group Fd-3m, lies 50 meV per atom below the crystal. That structure has a formation energy of −0.391 eV per atom and 13.0 Å³ per atom, and is listed with 24 atoms in its primitive cell. On its own mesh of k-points, that structure's gap is zero in r²SCAN.", "The relaxed crystal is itself among the listed phases, one built by analogy.", "No lower state came from starting with parallel or opposed spins."]}, "run_times": {"relaxation_and_ground_state": ["The learned potential PET-OMat, first guess at the structure, which DFT may not use (12 atoms): 7 s on 4 vCPUs (AMD EPYC).", "r²SCAN single point, 9 runs (12 atoms): from 5 s (256 k-points, light settings) to 30 s (240 k-points, spin-polarised, light settings) on 4 vCPUs, summing to 2.3 min.", "r²SCAN single point, 3 runs (spin-polarised, light settings): from 10 s (24 atoms, 120 k-points) to 30 s (24 atoms, 128 k-points) on 16 vCPUs, summing to 55 s.", "r²SCAN relaxation, 2 runs (12 atoms): 6 s (320 k-points, 5 steps) and 12 s (540 k-points, 4 steps) on 16 vCPUs.", "r²SCAN single point with band energies (12 atoms, 320 k-points, bands at 237 k-points): 13 s on 16 vCPUs (Intel Xeon).", "Together these used 32 vCPU-minutes."]}}